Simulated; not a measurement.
{"formula": "BaTi5O11", "space_group": "P2_1/c", "property": "effective masses", "method": {"name": "r²SCAN without spin–orbit coupling or phonons, as the bare bands' conductivity masses, averaged over each edge's carriers at 300 K", "program": "The DFT code and BoltzTraP2 26.3.1"}, "notes": ["A carrier's mass is the harmonic mean over directions.", "The distance to the next band is the least at one k-point, among the states within 0.1 eV of the edge.", "Coordinates of k are in the reciprocal axes of the conventional cell.", "The remaining notes are on the crystal's structure and ground state.", "In a wide-gap oxide of Ti, V, Nb, Ta, Mo or W, the gap in r²SCAN is typically 0 to 15% below the measured edge of absorption, by our tests."], "caution": "Some of these results are doubtful; see the notes after them.", "values": {"electron_mass_mₑ": 3.3, "electron_masses_by_direction_mₑ": {"at 22° from c": 2.2, "along b": 3.2, "at 22° from the normal to the bc plane": 6.2}, "electron_density_of_states_mass_mₑ": 3.0, "effective_density_of_conduction_states_at_300_K_per_cm3": 1.3e+20, "conduction_bottom_at": "zone-boundary point k = (0.5, 0, 0)", "distance_to_the_next_conduction_band_eV": 0.0, "hole_mass_mₑ": 3.3, "hole_masses_by_direction_mₑ": {"along b": 2.1, "at 6° from c": 3.8, "at 6° from the normal to the bc plane": 5.4}, "hole_density_of_states_mass_mₑ": 3.4, "effective_density_of_valence_states_at_300_K_per_cm3": 1.6e+20, "valence_top_at": "zone-boundary point k = (0.5, 0, 0)", "distance_to_the_next_valence_band_eV": 0.0}, "structure": {"cell": {"a": 7.545, "b": 14.092, "c": 9.94, "beta": 130.28}, "sites": [["Ba", "4e", 0.0343, 0.0823, 0.2346], ["Ti", "4e", 0.024, 0.661, 0.6559], ["Ti", "4e", 0.2394, 0.1758, 0.6894], ["Ti", "4e", 0.2951, 0.6611, 0.0512], ["Ti", "4e", 0.4765, 0.5095, 0.7314], ["Ti", "4e", 0.4905, 0.1743, 0.0699], ["O", "4e", 0.0196, 0.6037, 0.8401], ["O", "4e", 0.0125, 0.7477, 0.0064], ["O", "4e", 0.2114, 0.5717, 0.6713], ["O", "4e", 0.2345, 0.2394, 0.8708], ["O", "4e", 0.2473, 0.0871, 0.0254], ["O", "4e", 0.2667, 0.7412, 0.875], ["O", "4e", 0.2808, 0.0833, 0.5835], ["O", "4e", 0.2992, 0.5909, 0.2282], ["O", "4e", 0.4798, 0.2412, 0.2427], ["O", "4e", 0.4987, 0.0979, 0.9118], ["O", "4e", 0.5063, 0.5745, 0.1065]], "relaxed_in": "r²SCAN", "starting_structure": "a measured one from the Crystallography Open Database"}, "ground_state": {"method": "r²SCAN", "program": "dft", "energy_above_hull_meV_per_atom": 1, "magnetic_order": "none"}, "notes_on_the_results": {"on_the_method": {"known_error": "We have no test on bands as narrow as its electrons' and holes', whose masses depend strongly on the functional, and whose real carriers often hop as small polarons."}}, "run_times": {"this_property": ["r²SCAN single point with band energies, 9 runs (68 atoms, 12 k-points): from 22 s (bands at 1 k-point) to 7.7 min (bands at 160 k-points) on 16 vCPUs (AMD EPYC), summing to 43 min.", "BoltzTraP2, band interpolation and Boltzmann transport (68 atoms, 24 bands, 455 irreducible k-points): 23 s on 4 vCPUs (AMD EPYC).", "Together these used 11 vCPU-hours."]}}